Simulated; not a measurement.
{"material": "Ir(001) on PtCoO₂(11−20) (delafossite structure)", "family": "metal films on metallic oxides", "design": {"metal": "Ir(001)", "substrate": "PtCoO2(11-20)"}, "interface": "Ir(001) on PtCoO₂(11−20) (delafossite structure)", "metal_structure": "fcc", "model": "A clean film on a clean face, at 0 K. It is strained to a common cell with at least six of its atoms to a layer, and never to a smaller one or a multiple of that, even where the two lattices match, so it usually meets the face at many different sites. The work of adhesion is the work to part them, or twice the metal's surface energy if that is less. The contact angle follows from it by the Young–Dupré equation.", "method": "r²SCAN+rVV10 with PAW at 450 eV, in the DFT code. The learned potential PET-MAD searched for the face's reconstruction and the film's placing, and DFT relaxed the lowest that it found, with the ceramic's lower half held and the film's outer layers rigid. There is no dipole correction. Each material's crystal and surface energy, and an insulator's band edges, were calculated once beforehand, and aren't among this design's timed runs.", "check_against_measurements": {"summary": "No measurement of wetting was found for these crystals, so the values are unchecked. On insulating oxides and halides, the same method's changes were 0.73 J/m² off, against 0.84 for predicting none.", "properties": {}}, "caution": "Some of these results are doubtful; see the notes after them.", "work_of_adhesion_J_per_m2": 3.03, "work_to_part_J_per_m2": 3.03, "work_to_part_before_sides_relax_J_per_m2": 3.28, "work_to_part_by_PET_MAD_J_per_m2": 2.38, "given_back_as_sides_relax_J_per_m2": {"film": 0.09, "ceramic": 0.16}, "contact_angle_degrees": 98, "metal_surface_energy_J_per_m2": 3.55, "ceramic_surface_energy_mean_of_both_faces_J_per_m2": 2.42, "first_layer_above_highest_ceramic_atom_angstrom": 2.03, "first_layer_to_nearest_ceramic_atom": {"Ir–Co": {"least_angstrom": 2.35, "mean_angstrom": 3.03, "film_atoms": 12, "film_atoms_near_the_least": 6, "near_means_within_angstrom": 0.35}, "Ir–Pt": {"least_angstrom": 2.47, "mean_angstrom": 3.09, "film_atoms": 12, "film_atoms_near_the_least": 3, "near_means_within_angstrom": 0.35}, "Ir–O": {"least_angstrom": 2.08, "mean_angstrom": 2.75, "film_atoms": 12, "film_atoms_near_the_least": 4, "near_means_within_angstrom": 0.35}}, "in_the_top_angstrom_of_a_cell_of_the_bare_face": "2 O, 1 Co and 1 Pt", "area_angstrom2": 86.5, "film_principal_strains": [0.0335, -0.0512], "angle_as_laid_between_film_shortest_in_plane_bond_and_face_shortest_repeat_degrees": 46.2, "k_mesh": [4, 2, 1], "crystals": ["PtCoO₂ is indexed in R-3m, with a = 2.811 Å, c = 17.763 Å, as DFT relaxed it. It started from the Materials Project's entry mp-19210, which PET-MAD relaxed first."], "structure_relaxed_by_PET_MAD": {"cell_angstrom": [[-1.623, 5.921, 0.0], [-12.985, -5.921, 0.0], [0.0, 0.0, 25.926]], "elements": ["Co", "Co", "Co", "Pt", "Pt", "Pt", "O", "O", "O", "O", "O", "O", "Co", "Co", "Co", "Pt", "Pt", "Pt", "O", "O", "O", "O", "O", "O", "Co", "Co", "Co", "Pt", "Pt", "Pt", "O", "O", "O", "O", "O", "O", "Co", "Co", "Co", "Pt", "Pt", "Pt", "O", "O", "O", "O", "O", "O", "Co", "Co", "Co", "Pt", "Pt", "Pt", "O", "O", "O", "O", "O", "O", "Co", "Co", "Co", "Pt", "Pt", "Pt", "O", "O", "O", "O", "O", "O", "Ir", "Ir", "Ir", "Ir", "Ir", "Ir", "Ir", "Ir", "Ir", "Ir", "Ir", "Ir", "Ir", "Ir", "Ir", "Ir", "Ir", "Ir", "Ir", "Ir", "Ir", "Ir", "Ir", "Ir", "Ir", "Ir", "Ir", "Ir", "Ir", "Ir", "Ir", "Ir", "Ir", "Ir", "Ir", "Ir", "Ir", "Ir", "Ir", "Ir", "Ir", "Ir", "Ir", "Ir", "Ir", "Ir", "Ir", "Ir"], "positions_angstrom": [[-8.925, -2.957, 5.564], [-5.679, 2.964, 5.564], [-13.795, -2.957, 5.564], [-7.302, 0.004, 5.669], [-2.432, 0.004, 5.669], [-12.171, 0.004, 5.669], [-7.364, -1.966, 5.501], [-4.117, 3.955, 5.501], [-12.233, -1.966, 5.501], [-7.242, 1.975, 5.5], [-2.372, 1.975, 5.5], [-10.488, -3.946, 5.5], [-6.492, -2.958, 6.836], [-3.245, 2.963, 6.836], [-11.361, -2.958, 6.836], [-9.737, 0.002, 6.892], [-4.868, 0.002, 6.892], [-12.984, -5.919, 6.892], [-4.883, -1.986, 6.9], [-1.637, 3.935, 6.9], [-9.753, -1.986, 6.9], [-9.723, 1.99, 6.898], [-4.853, 1.99, 6.898], [-12.969, -3.931, 6.898], [-8.927, -2.961, 8.314], [-5.681, 2.96, 8.314], [-0.812, 2.96, 8.314], [-7.304, 0.0, 8.314], [-2.435, 0.0, 8.314], [-12.174, -0.0, 8.314], [-7.304, -1.994, 8.314], [-4.058, 3.927, 8.314], [-12.174, -1.994, 8.314], [-7.304, 1.994, 8.314], [-2.435, 1.994, 8.314], [-10.55, -3.927, 8.314], [-6.487, -2.968, 9.727], [-3.246, 2.959, 9.719], [-11.367, -2.956, 9.728], [-9.74, -0.001, 9.667], [-4.871, -0.01, 9.738], [-0.001, 0.007, 9.738], [-4.857, -2.016, 9.752], [-1.611, 3.919, 9.741], [-9.745, -1.996, 9.692], [-9.732, 1.996, 9.69], [-4.88, 2.001, 9.739], [-12.995, -3.906, 9.749], [-8.926, -2.962, 11.109], [-5.697, 2.932, 11.201], [-13.779, -2.934, 11.202], [-7.295, -0.01, 11.078], [-2.435, -0.002, 11.11], [-12.182, 0.008, 11.078], [-7.308, -1.995, 11.109], [-4.077, 3.925, 11.129], [-12.162, -1.982, 11.164], [-7.313, 1.98, 11.162], [-2.412, 1.993, 11.123], [-10.543, -3.928, 11.108], [-6.604, -3.011, 12.621], [-3.242, 2.956, 12.523], [-11.245, -2.915, 12.624], [-9.738, -0.002, 12.315], [-4.824, -0.076, 12.472], [-13.032, -5.846, 12.471], [-4.934, -2.063, 12.614], [-1.717, 4.006, 12.527], [-9.67, -1.97, 12.458], [-9.8, 1.964, 12.449], [-4.773, 1.912, 12.526], [-12.919, -3.859, 12.615], [-9.555, 3.993, 14.602], [-7.861, 1.952, 14.741], [-7.778, 5.954, 14.71], [-11.566, 1.915, 14.607], [-11.371, 5.918, 14.791], [-15.128, 1.925, 14.607], [-13.338, -0.049, 14.711], [-13.252, 3.958, 14.743], [-17.048, -0.01, 14.521], [-15.233, -1.975, 14.584], [-18.972, -1.941, 14.609], [-18.868, 1.958, 14.579], [-9.545, 5.901, 16.607], [-7.803, 3.945, 16.562], [-6.014, 2.001, 16.573], [-11.422, 3.937, 16.573], [-9.696, 1.975, 16.571], [-15.104, 3.912, 16.576], [-13.317, 1.966, 16.564], [-11.573, 0.009, 16.61], [-16.991, 1.967, 16.476], [-15.248, -0.016, 16.532], [-18.853, 0.011, 16.529], [-17.111, -1.975, 16.478], [-9.612, 3.942, 18.509], [-7.854, 1.968, 18.509], [-7.719, 5.916, 18.509], [-11.506, 1.968, 18.509], [-11.371, 5.916, 18.509], [-15.158, 1.968, 18.509], [-13.4, -0.006, 18.509], [-13.264, 3.942, 18.509], [-17.052, -0.006, 18.509], [-15.293, -1.979, 18.509], [-18.945, -1.979, 18.509], [-18.81, 1.968, 18.509], [-9.545, 5.916, 20.426], [-7.786, 3.942, 20.426], [-6.028, 1.968, 20.426], [-11.438, 3.942, 20.426], [-9.68, 1.968, 20.426], [-15.09, 3.942, 20.426], [-13.332, 1.968, 20.426], [-11.574, -0.006, 20.426], [-16.984, 1.968, 20.426], [-15.226, -0.006, 20.426], [-18.878, -0.006, 20.426], [-17.119, -1.979, 20.426]]}, "structure_relaxed_by_DFT": {"cell_angstrom": [[-1.623, 5.921, 0.0], [-12.985, -5.921, 0.0], [0.0, 0.0, 25.926]], "elements": ["Co", "Co", "Co", "Pt", "Pt", "Pt", "O", "O", "O", "O", "O", "O", "Co", "Co", "Co", "Pt", "Pt", "Pt", "O", "O", "O", "O", "O", "O", "Co", "Co", "Co", "Pt", "Pt", "Pt", "O", "O", "O", "O", "O", "O", "Co", "Co", "Co", "Pt", "Pt", "Pt", "O", "O", "O", "O", "O", "O", "Co", "Co", "Co", "Pt", "Pt", "Pt", "O", "O", "O", "O", "O", "O", "Co", "Co", "Co", "Pt", "Pt", "Pt", "O", "O", "O", "O", "O", "O", "Ir", "Ir", "Ir", "Ir", "Ir", "Ir", "Ir", "Ir", "Ir", "Ir", "Ir", "Ir", "Ir", "Ir", "Ir", "Ir", "Ir", "Ir", "Ir", "Ir", "Ir", "Ir", "Ir", "Ir", "Ir", "Ir", "Ir", "Ir", "Ir", "Ir", "Ir", "Ir", "Ir", "Ir", "Ir", "Ir", "Ir", "Ir", "Ir", "Ir", "Ir", "Ir", "Ir", "Ir", "Ir", "Ir", "Ir", "Ir"], "positions_angstrom": [[-8.925, -2.957, 5.564], [-5.679, 2.964, 5.564], [-13.795, -2.957, 5.564], [-7.302, 0.004, 5.669], [-2.432, 0.004, 5.669], [-12.171, 0.004, 5.669], [-7.364, -1.966, 5.501], [-4.117, 3.955, 5.501], [-12.233, -1.966, 5.501], [-7.242, 1.975, 5.5], [-2.372, 1.975, 5.5], [-10.488, -3.946, 5.5], [-6.492, -2.958, 6.836], [-3.245, 2.963, 6.836], [-11.361, -2.958, 6.836], [-9.737, 0.002, 6.892], [-4.868, 0.002, 6.892], [-12.984, -5.919, 6.892], [-4.883, -1.986, 6.9], [-1.637, 3.935, 6.9], [-9.753, -1.986, 6.9], [-9.723, 1.99, 6.898], [-4.853, 1.99, 6.898], [-12.969, -3.931, 6.898], [-8.927, -2.961, 8.314], [-5.681, 2.96, 8.314], [-0.812, 2.96, 8.314], [-7.304, 0.0, 8.314], [-2.435, 0.0, 8.314], [-12.174, 0.0, 8.314], [-7.304, -1.994, 8.314], [-4.058, 3.927, 8.314], [-12.174, -1.994, 8.314], [-7.304, 1.994, 8.314], [-2.435, 1.994, 8.314], [-10.55, -3.927, 8.314], [-6.49, -2.965, 9.72], [-3.246, 2.96, 9.715], [-11.365, -2.957, 9.72], [-9.739, -0.0, 9.645], [-4.867, -0.006, 9.709], [-0.003, 0.005, 9.708], [-4.863, -2.005, 9.738], [-1.616, 3.925, 9.728], [-9.746, -1.99, 9.684], [-9.733, 1.99, 9.684], [-4.877, 1.995, 9.728], [-12.992, -3.917, 9.738], [-8.928, -2.962, 11.106], [-5.698, 2.937, 11.192], [-13.781, -2.938, 11.192], [-7.299, -0.004, 11.077], [-2.435, -0.001, 11.116], [-12.179, 0.003, 11.077], [-7.311, -1.991, 11.094], [-4.074, 3.926, 11.118], [-12.16, -1.986, 11.143], [-7.318, 1.985, 11.142], [-2.42, 1.993, 11.118], [-10.544, -3.932, 11.094], [-6.604, -3.012, 12.6], [-3.247, 2.959, 12.512], [-11.252, -2.912, 12.601], [-9.738, -0.001, 12.289], [-4.851, -0.062, 12.414], [-13.004, -5.861, 12.412], [-4.927, -2.05, 12.587], [-1.705, 3.99, 12.521], [-9.666, -1.971, 12.439], [-9.81, 1.967, 12.434], [-4.791, 1.929, 12.521], [-12.93, -3.873, 12.587], [-9.57, 3.981, 14.572], [-7.853, 1.963, 14.717], [-7.775, 5.946, 14.679], [-11.55, 1.93, 14.576], [-11.37, 5.917, 14.758], [-15.126, 1.94, 14.59], [-13.342, -0.036, 14.681], [-13.262, 3.95, 14.718], [-17.051, -0.005, 14.531], [-15.252, -1.975, 14.59], [-18.975, -1.95, 14.592], [-18.85, 1.966, 14.589], [-9.551, 5.899, 16.558], [-7.803, 3.942, 16.519], [-6.009, 1.985, 16.538], [-11.432, 3.934, 16.533], [-9.685, 1.978, 16.532], [-15.107, 3.927, 16.538], [-13.315, 1.969, 16.521], [-11.566, 0.012, 16.56], [-16.993, 1.966, 16.458], [-15.244, -0.004, 16.495], [-18.858, -0.005, 16.495], [-17.108, -1.976, 16.457], [-9.612, 3.942, 18.472], [-7.853, 1.969, 18.472], [-7.718, 5.916, 18.472], [-11.505, 1.969, 18.472], [-11.37, 5.916, 18.472], [-15.157, 1.969, 18.472], [-13.399, -0.005, 18.472], [-13.264, 3.942, 18.472], [-17.051, -0.005, 18.472], [-15.293, -1.979, 18.472], [-18.945, -1.979, 18.472], [-18.809, 1.969, 18.472], [-9.544, 5.916, 20.39], [-7.786, 3.942, 20.39], [-6.027, 1.969, 20.39], [-11.438, 3.942, 20.39], [-9.679, 1.969, 20.39], [-15.09, 3.942, 20.39], [-13.331, 1.969, 20.39], [-11.573, -0.005, 20.39], [-16.983, 1.969, 20.39], [-15.225, -0.005, 20.39], [-18.877, -0.005, 20.39], [-17.119, -1.979, 20.39]]}, "notes_on_the_results": {"known_limit": "There is no Hubbard U, and no spin unless the metal is a magnet, so the oxide's metal ions at the cut face may be poorly described. "}, "run_times": ["search of a film's placings with PET-MAD (120 atoms): 69 s on 16 vCPUs (AMD EPYC).", "r²SCAN+rVV10 relaxation of a slab, 5 runs (48 to 120 atoms): 46 to 405 s each on 16 vCPUs (AMD EPYC)."]}